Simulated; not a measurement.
{"formula": "LaCr2Al20", "space_group": "Fd-3m", "property": "magnetic moments under pressure", "method": {"name": "r²SCAN, from cells of slightly less and more volume with the shape and atoms relaxed, at 0 K", "program": "dft", "known_error": "In our tests of r²SCAN on three strongly magnetic metals, the net moment's fall with pressure was within 12% of the measured one in two of them, but three times too small in YFe₂, and in 29 crystals whose d ln m/d ln V was 1 or more, another meta-GGA found no magnetic order in half, and typically differed by a factor of two in the rest."}, "notes": ["The remaining notes are on the crystal's structure and ground state.", "r²SCAN puts the magnetic metals Cr, Fe and Co too low in energy beside many of their compounds, so one that has been made can seem unstable, most of all where that element is among its competing phases.", "r²SCAN can give a metal moments that are too large, or that the real one lacks, and can choose the wrong order."], "structure": {"origin_choice": 2, "cell": {"a": 14.443}, "sites": [["La", "8a", 0.125, 0.125, 0.125], ["Cr", "16d", 0.5, 0.5, 0.5], ["Al", "16c", 0, 0, 0], ["Al", "48f", 0.4894, 0.125, 0.125], ["Al", "96g", 0.0579, 0.0579, 0.3277]], "relaxed_in": "r²SCAN", "starting_structure": "a measured one from the Crystallography Open Database"}, "values": {"log_moment_slope_with_log_volume": 3.25, "hydrostatic_bulk_modulus_GPa": 89.7}, "ground_state": {"method": "r²SCAN", "program": "dft", "energy_above_hull_meV_per_atom": 4, "magnetic_order": "ferromagnetic"}, "notes_on_the_results": {"notes": ["With 2% less and more volume (steps of 0.02 in ln V), and the shape and atoms relaxed, in the same magnetic order, the pressure changes by +1.88 and −1.71 GPa, which is a bulk modulus of 89.7 GPa.", "The integral of the spin density's size, which is 0.23 μB per atom, changes by −6.44% when squeezed and by +6.57% when stretched, so d ln m/d ln V is 3.25. The net moment changes by −0.173 and +0.191 μB per formula unit."]}, "run_times": {"this_property": ["r²SCAN relaxation in a fixed cell, 3 runs (46 atoms, 5×5×5 k-mesh, spin-polarised, 3 steps): 35 to 74 s each on 16 vCPUs, summing to 2.6 min."]}}